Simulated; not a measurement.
{"formula": "CaNp2Cl8", "space_group": "C2/m", "property": "refractive index and optical absorption", "method": {"name": "r²SCAN+rVV10 by independent particles, moved to HSE06's gap, without excitons, local fields, phonons or spin–orbit coupling", "program": "dft", "known_error": "We have no test on magnets, and in our tests on 54 other crystals with direct gaps over 1.2 eV, it missed the refractive index measured below the gap by 3% on average."}, "notes": ["In a magnet one shift for all transitions is crude, and those within an ion's own shell, which colour many such crystals, are missing. Local fields would lower the index and the absorption most for light polarised perpendicular to its layers. In our tests on four layered semiconductors, that index less the one within the layers was 0.2 to 0.6 too high, so a large birefringence may be half the real one, and a small one many times too small or of the wrong sign. With Np, spin–orbit coupling could lower the edge by anything from almost nothing to about 1.2 eV, and no value from this spectrum is corrected for that. If p, d or f levels of Np form a band edge, spin–orbit coupling mixes them, which can brighten a weak or forbidden transition, though not one that parity forbids, and can shrink the spread between polarisations. r²SCAN+rVV10 misplaces the f levels of Np, so the transitions from or to them are unreliable.", "Spin–orbit coupling, which is left out, splits a partly filled f shell, and may change the gap and this spectrum markedly.", "The onsets share the error of HSE06's gap. We have no test on such magnets, and in our tests on four magnetic dioxides of actinides HSE06 missed the measured gap by 0.3 eV on average.", "The remaining notes are on the crystal's structure and ground state.", "A partly filled 5f shell has several states in r²SCAN, and a calculation can end in one that is up to 0.1 eV per atom above the lowest, with another gap and another ranking of the magnetic orders.", "The ground state's moments on neptunium are the spins alone, without the orbital moments that spin–orbit coupling brings. The real moments on neptunium, and their order, may be quite different, or they may vanish.", "r²SCAN puts the filled 5f levels of neptunium too high and the empty ones too low, so the real gap may be much wider than r²SCAN's, as it was by 1.5 to 2 eV in our tests of three dioxides.", "With spin–orbit coupling a gap in r²SCAN+rVV10 is usually too narrow, so it needn't be nearer the real one than the gap without.", "r²SCAN+rVV10 can choose the wrong magnetic order, or give one to a crystal that really has none."], "values": {"refractive_index_at_long_wavelengths": 1.85, "electronic_permittivity": 3.41, "refractive_index_at_589_nm": 1.88, "refractive_index_at_589_nm_by_polarisation": {"at 36° from c": 1.81, "at 36° from a": 1.87, "along b": 1.96}, "birefringence_at_long_wavelengths": 0.122, "birefringence_at_589_nm": 0.146, "abbe_number": 30, "onset_of_direct_absorption_at_1_per_μm_eV": 3.54, "onset_above_band_gap_eV": 0.05, "onset_of_direct_absorption_at_10_per_μm_eV": 3.57, "direct_absorption_at_589_nm_per_μm": 0, "efficiency_of_an_ideal_solar_cell_0.5_μm_thick_by_direct_absorption_percent": 1.1}, "structure": {"cell": {"a": 20.014, "b": 4.049, "c": 7.155, "beta": 90.69}, "sites": [["Ca", "2a", 0, 0, 0], ["Np", "4i", 0.34, 0, 0.6698], ["Cl", "4i", 0.1079, 0, 0.5437], ["Cl", "4i", 0.1378, 0, 0.0436], ["Cl", "4i", 0.2646, 0, 0.3159], ["Cl", "4i", 0.4831, 0, 0.7531]], "relaxed_in": "r²SCAN+rVV10", "starting_structure": "a calculated one from the Alexandria database"}, "ground_state": {"method": "r²SCAN+rVV10", "program": "dft", "energy_above_hull_meV_per_atom": 51, "magnetic_order": "antiferromagnetic"}, "notes_on_the_results": {"notes": ["Every transition is moved up by 1.66 eV, which makes the least direct gap 3.54 eV, as in HSE06. The band gap in HSE06 is 3.49 eV, and without phonons nothing is absorbed between the two.", "The transition across r²SCAN+rVV10's least direct gap is weak: its Kane energy 2|p|²/m is 0.08 eV, as a mean over polarisations. Several states lie at each end, and the Kane energy is summed over those at one end. No transition at that point up to 3.0 eV higher has a mean Kane energy of 1 eV. But absorption is strong just above that gap, so the transition across the least direct gap doesn't describe the edge.", "Some polarisation reaches 1 per μm at 3.54 eV, and at 3.83 eV all of them do, a spread of 0.29 eV. The first polarisation lies along b and the last at 45° from c, 90° apart.", "Up to 11 eV, the mean ε₂, smoothed by 0.1 eV, has peaks of 0.71 at 4.5 eV, 1.5 at 6.3 eV and 6.0 at 10.1 eV."]}, "run_times": {"this_property": ["HSE06 single point with band energies (22 atoms, 15 k-points, bands at 9 k-points, spin-polarised): 23 min on 16 vCPUs (Intel Xeon).", "HSE06 single point with band energies (22 atoms, 15 k-points, bands at 9 k-points, spin-polarised): 11 min on 32 vCPUs (Intel Xeon).", "PBEsol+U single point, 2 runs (22 atoms, 6 k-points, spin-polarised): 57 s to 1.8 min each on 4 vCPUs (Intel Xeon).", "PBEsol+U search for the lowest filling of the orbitals (22 atoms, 6 k-points, spin-polarised, light settings): 6.5 min on 4 vCPUs (Intel Xeon).", "r²SCAN+rVV10 single point with independent-particle optics, 2 runs (22 atoms, 72 k-points, spin-polarised): 5.3 min (1 k-point for the optics, 97 empty bands) and 60 min (162 empty bands, k·p interpolation between the k-points) on 16 vCPUs (Intel Xeon).", "Together these used 30 vCPU-hours."]}}